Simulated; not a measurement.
{"formula": "KMgPdCl6", "space_group": "C2", "property": "relaxed structure and formation energy", "method": {"name": "r²SCAN+rVV10", "program": "dft"}, "notes": ["A learned potential took the relaxation's first steps, and DFT finished it. No distortion of lower symmetry was looked for, except any that an order of spins or orbitals brings, so the crystal may be unstable against one.", "The hull is built from a list of measured and predicted phases of these elements, in the same method. Most of those were relaxed by a learned potential and then loosely by DFT, which in a few left the potential's cell as it was.", "In our tests the cohesive energies of 22 transition metals missed by 0.4 eV per atom on average, and a compound carries its elements' errors in proportion.", "A label such as Cl1 counts that element's sites, in the structure's order.", "Our list of phases has no other structure of this formula, so none was compared.", "Its gap is called direct or indirect in the zone of the magnetic cell, which is twice as large as the crystal's primitive cell and folds its bands.", "Without a U, the gap in r²SCAN+rVV10 of a compound with moments on an open d shell can be several times too narrow.", "r²SCAN+rVV10 can choose the wrong magnetic order, or give one to a crystal that really has none."], "caution": "Some of these results are doubtful; see the notes after them.", "structure": {"cell": {"a": 6.469, "b": 10.696, "c": 6.862, "beta": 92.12}, "sites": [["K", "2a", 0, 0, 0], ["Mg", "2b", 0, 0.6702, 0.5], ["Pd", "2b", 0, 0.3288, 0.5], ["Cl", "4c", 0.1356, 0.4883, 0.6987], ["Cl", "4c", 0.1752, 0.1784, 0.6931], ["Cl", "4c", 0.1866, 0.8115, 0.7205]], "relaxed_in": "r²SCAN+rVV10", "before_relaxation": {"source": "a calculated one from the Alexandria database", "space_group": "C2", "cell": {"a": 6.606, "b": 10.899, "c": 7.066, "beta": 91.88}, "sites": [["K", "2a", 0, 0, 0], ["Mg", "2b", 0, 0.6732, 0.5], ["Pd", "2b", 0, 0.3324, 0.5], ["Cl", "4c", 0.1307, 0.4911, 0.6939], ["Cl", "4c", 0.1741, 0.184, 0.6885], ["Cl", "4c", 0.1841, 0.8114, 0.7169]]}}, "values": {"formation_energy_eV_per_atom": -1.535, "energy_above_hull_meV_per_atom": 60, "cohesive_energy_eV_per_atom": 3.21, "band_gap_eV": 0.76, "gap_is_direct": false, "least_direct_gap_eV": 0.81, "density_g_per_cm3": 2.68, "volume_Å3_per_atom": 26.36, "magnetic_order": "antiferromagnetic", "kind_of_order_is_decided_in_this_method": false, "net_moment_μB_per_formula_unit": 0.0, "dimensions_of_bonding": 3, "is_polar": true, "nearest_neighbours_Å": {"Pd–Cl": 2.33, "Mg–Cl": 2.43, "K–Cl": 3.06}, "neighbours": {"K": "6 Cl (2 at 3.06, 2 at 3.08 and 2 at 3.09 Å) [KCl₆ octahedron, angles 79 to 104°]", "Mg": "6 Cl (2 at 2.43, 2 at 2.51 and 2 at 2.53 Å) [MgCl₆ octahedron, angles 79 to 103°]", "Pd": "6 Cl (2 at 2.33, 2 at 2.35 and 2 at 2.58 Å) [PdCl₆ octahedron, uneven bonds, angles 85 to 96°]", "Cl1": "1 Pd at 2.33 Å, 1 Mg at 2.51 Å and 1 K at 3.08 Å", "Cl2": "1 Pd at 2.35 Å, 1 Mg at 2.53 Å and 1 K at 3.09 Å", "Cl3": "1 Mg at 2.43 Å, 1 Pd at 2.58 Å and 1 K at 3.06 Å"}, "shortest_distances_of_other_pairs_Å": {"Mg–Pd": 3.65}, "lowest_mixture_of_other_formulas": [{"formula": "K2PdCl6", "space_group": "Fm-3m", "share_of_atoms": 0.5, "formation_energy_eV_per_atom": -1.465, "structure_is_from": "the Materials Project"}, {"formula": "MgCl2", "space_group": "R-3m", "share_of_atoms": 0.333, "formation_energy_eV_per_atom": -2.229, "structure_is_from": "the Materials Project"}, {"formula": "PdCl2", "space_group": "P2_1/c", "share_of_atoms": 0.167, "formation_energy_eV_per_atom": -0.712, "structure_is_from": "the Materials Project"}], "energy_above_that_mixture_meV_per_atom": 60}, "notes_on_the_results": {"notes": ["The lowest orders that were compared lie within 1 meV per magnetic atom of each other, so in this method the crystal would order only below about 10 K, if at all, unless other pairs of spins couple more strongly.", "Through its 6 Cl, Mg shares edges with 3 Pd. Through its 6 Cl, Pd shares edges with 3 Mg. That count leaves out K.", "The formation energy is relative to bcc K, hcp Mg, fcc Pd (ferromagnetic in r²SCAN+rVV10, unlike the real metal; the moments lower that metal by about 10 meV per Pd atom) and Cl₂ molecules.", "The magnetic order is undecided, since the lowest states are too close to rank with confidence.", "The gap depends on the order: in r²SCAN+rVV10 and on the same k-points, another state, with a net moment of 1.0 μB per formula unit, has a gap that is 0.06 eV narrower."], "on_the_method": {"known_error": "On compounds with a large volume per atom in our tests, it missed measured formation enthalpies by 0.06 eV per atom and volumes by 1.7% on average. Its competing phases and elements may have used any of our builds. Put on one zero, their energies agreed within 0.13 meV per atom in nine of ten, but about one magnetic run in fifty ended in another state."}}, "run_times": {"relaxation_and_ground_state": ["The learned potential PET-MAD, first guess at the structure, which DFT may not use (9 atoms): 9 s on 4 vCPUs (AMD EPYC).", "r²SCAN+rVV10 single point, 2 runs (9 atoms): 20 s (96 k-points, light settings) and 28 s (45 k-points, spin-polarised) on 4 vCPUs (Intel Xeon).", "r²SCAN+rVV10 single point, 14 runs (spin-polarised): from 5 s (9 atoms, 96 k-points, light settings) to 50 s (18 atoms, 96 k-points) on 16 vCPUs, summing to 3.5 min.", "r²SCAN+rVV10 relaxation (9 atoms, 72 k-points, spin-polarised, 6 steps): 21 s on 16 vCPUs (Intel Xeon).", "r²SCAN+rVV10 single point with band energies, 3 runs (18 atoms, 96 k-points, spin-polarised): from 20 s (bands at 39 k-points) to 72 s (bands at 97 k-points) on 16 vCPUs, summing to 2.3 min.", "Together these used 1.7 vCPU-hours."]}}